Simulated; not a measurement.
{"formula": "Y2RuGeSi", "space_group": "C2/m", "property": "plasma frequency and Fermi velocity", "method": {"name": "r²SCAN", "program": "The DFT code and BoltzTraP2 26.3.1", "known_error": "In our tests on 28 metals, its plasma frequencies missed the measured ones by 13% in the median and were mostly too high, most of all in the magnets Fe and FeSn, at 1.7 and 2.6 times the measured."}, "notes": ["BoltzTraP2 interpolated the bands from 850 irreducible k-points. The sums over the Fermi surface are at 300 K, without spin–orbit coupling. The plasma frequency is Drude's, unscreened. All electrons are taken to have one mean free path λ, which isn't calculated. Correlations that make electrons heavier are left out.", "These are the figures of the magnetic order that is given, and can change much with that order."], "caution": "The crystal's structure or ground state is in some doubt; see the notes after the results.", "values": {"plasma_frequency_eV": 1.95, "rms_fermi_velocity_1e5_m_per_s": 2.45, "resistivity_times_mean_free_path_1e-16_ohm_m2": 35.5, "lowest_plasma_frequency_eV": 1.53, "highest_plasma_frequency_eV": 2.25, "resistivity_times_mean_free_path_along_best_axis_1e-16_ohm_m2": 26.1, "resistivity_times_mean_free_path_along_worst_axis_1e-16_ohm_m2": 53.1, "spin_polarisation_of_current_percent": 26}, "structure": {"cell": {"a": 10.747, "b": 4.276, "c": 10.082, "beta": 118.85}, "sites": [["Y", "4i", 0.0013, 0, 0.1767], ["Y", "4i", 0.1845, 0, 0.6063], ["Ru", "4i", 0.2746, 0, 0.1308], ["Ge", "4i", 0.3526, 0, 0.9345], ["Si", "4i", 0.4984, 0, 0.6237]], "relaxed_in": "r²SCAN", "starting_structure": "a calculated one from the Open Quantum Materials Database"}, "ground_state": {"method": "r²SCAN", "program": "dft", "energy_above_hull_meV_per_atom": 119, "magnetic_order": "ferromagnetic", "kind_of_order_is_decided_in_this_method": false}, "notes_on_the_results": {"notes": ["The plasma frequency is 2.25 eV along b, 1.99 at 18° from the normal to the bc plane and 1.53 at 18° from c, with a root mean square of 1.95.", "The resistivity times λ is 26.1 × 10⁻¹⁶ Ω m² along b, 36.5 at 18° from the normal to the bc plane and 53.1 at 18° from c, with a harmonic mean of 35.5.", "The mean plasma frequency is 1.54 eV for the majority spin and 1.18 eV for the minority spin, which add in squares. In these sums the two spins have 0.35 and 0.14 states per eV and atom, with root-mean-square velocities of 2.29 and 2.81 × 10⁵ m/s. With one relaxation time, the current's spin polarisation is 26%, in favour of the majority spin.", "The remaining notes are on the crystal's structure and ground state.", "The magnetic order is undecided, since the lowest states are too close to rank with confidence. DFT often gives a metal weak moments that the real one lacks, so this one's may not be real."]}, "run_times": {"this_property": ["r²SCAN single point with band energies, 5 runs (10 atoms, 480 k-points, spin-polarised): from 45 s (bands at 295 k-points) to 71 s (bands at 850 k-points) on 16 vCPUs (Intel Xeon), summing to 5.0 min.", "BoltzTraP2, band interpolation and Boltzmann transport, 3 runs (10 atoms): from 3 s (11 bands, 124 irreducible k-points) to 7 s (12 bands, 850 irreducible k-points) on 4 vCPUs (Intel Xeon), summing to 13 s.", "Together these used 81 vCPU-minutes."]}}